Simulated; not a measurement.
{"material": "amorphous B₂O₃ on monolayer MoSe₂", "family": "amorphous insulators on monolayer channels", "design": {"channel": "MoSe2", "host": "B", "guest": null, "share": 0.2, "nitrogen": 0}, "what": "one periodic stack of amorphous B₂O₃ and monolayer MoSe₂, with two interfaces", "formula": "Mo12B62H8O97Se24", "method": "A stack is periodic, with one perfect trigonal prismatic sheet of 12 formula units between the two faces of a film of the insulator. The film was melted and quenched alone by the learned potential PET-MAD, with every mass set to 25 u, and four hydrogens on each face, which extra anions balance (two H₂O in an oxide). Restraints kept it within 21 Å, the anions apart, and each hydrogen on an anion near its face. That potential, with D3's dispersion, laid the sheet on the film and set the stack's height. Then r²SCAN+rVV10 relaxed its atoms for up to about eight steps at Γ, and r²SCAN at one other k-point lined up the sheet and the film's middle by the potentials at their atoms. The insulator's edges are medians over 6 cells of the glass alone, which PET-MAD quenched and r²SCAN relaxed. They are from PBE0 with 1/ε∞ of exact exchange, in one snapshot of PET-MAD's zero-point and 300 K vibrations. The sheet is cut from the 2H crystal, as r²SCAN+rVV10 relaxes that. Its edges are the free sheet's in HSE06, each moved as spin–orbit coupling moves r²SCAN's. The code is our DFT code, but for the crystal, the spin–orbit shifts and the glass's ε∞, which are VASP's.", "check_against_measurements": {"summary": "This method failed its check, against 20 barriers for holes by photoemission on MoS₂ and WS₂ of one or more layers. A change of insulator was 1.31 eV off (root mean square), where 0.5 was allowed and predicting no change gives 1.28. The values were 1.0 eV off, and the worst, one each of TiO₂ and ZnO, 2.5 eV. Three changes of channel on silica were 0.95 eV off, against 0.57. Six conduction edges by internal photoemission were from 0.4 eV too low to 1.4 eV too high. These figures are from before hydrogen was tethered to the anions in the melt. The channel's gap, which the barrier for electrons subtracts, is unchecked, as are the density, the permittivity and the bonds.", "properties": {}}, "caveats": ["The barriers rest on the dipoles of the film's faces, which the potential and the assumed amount of hydrogen set, and the standard errors leave that out. The potential feels no long-range field, and nothing keeps a film unpolarised. So a stack's barriers are for the film's middle, between faces whose own can differ by 2 eV. An insulator that is grown on a sheet may meet it quite differently, and its screening of the sheet's gap isn't included.", "A stack has a gap if r²SCAN gives it over 0.3 eV at its one k-point. The others are averaged in, and the mean is unsound if they are the majority.", "By our own rule, a cell is partly crystallised if its cations' strongest Bragg peak is over half a perfect crystal's. Glassy ones have 0.15 to 0.4 of it, and some lie between.", "The hybrid's gaps of these glasses can miss those of real films by about 2 eV either way. Silica's is 9.9 eV against a measured 8.9 (Afanas'ev and Stesmans, 2000).", "The quick quench leaves defects in some films, such as molecules of water, or silicon with under four anions."], "this_stack": {"electron_barrier_ev": 1.959, "hole_barrier_ev": 6.625, "r2scan_gap_at_one_k_point_ev": 1.976}, "mean_of_all_stacks": {"electron_barrier_ev": 3.11, "hole_barrier_ev": 5.475, "percent_with_a_gap": 100.0}, "partly_crystallised": false, "strongest_bragg_peak_of_the_cations": 0.132, "closest_pair_across_without_hydrogen": {"atoms": "Se–O", "angstrom": 2.92}, "hydrogens_on_no_anion": 0, "oxygens_with_two_or_more_hydrogens": 1, "quench_ps": 14.7, "structure_from_learned_potential": {"lattice_angstrom": [[11.46, 0.0, 0.0], [-5.73, 9.924, 0.0], [0.0, 0.0, 27.637]], "sites_fractional": [["Mo", 0.1787, 0.6787, 0.0616], ["Se", 0.8436, 0.3458, 0.0038], ["Se", 0.8465, 0.3449, 0.1219], ["Mo", 0.3453, 0.0119, 0.063], ["Se", 0.01, 0.6775, 0.0023], ["Se", 0.0142, 0.6794, 0.1219], ["Mo", 0.1767, 0.1776, 0.063], ["Se", 0.8442, 0.8439, 0.0029], ["Se", 0.8453, 0.8455, 0.1225], ["Mo", 0.3438, 0.5119, 0.0629], ["Se", 0.0115, 0.1779, 0.0022], ["Se", 0.0108, 0.1789, 0.1225], ["Mo", 0.5121, 0.8457, 0.0626], ["Se", 0.1783, 0.5114, 0.0019], ["Se", 0.1775, 0.5123, 0.1219], ["Mo", 0.5117, 0.3452, 0.0638], ["Se", 0.1782, 0.0115, 0.0031], ["Se", 0.1775, 0.0112, 0.1227], ["Mo", 0.6783, 0.6781, 0.0632], ["Se", 0.3452, 0.3445, 0.0036], ["Se", 0.3426, 0.345, 0.1232], ["Mo", 0.845, 0.0116, 0.0624], ["Se", 0.5119, 0.6783, 0.0034], ["Se", 0.5107, 0.6786, 0.1227], ["Mo", 0.6778, 0.1782, 0.0633], ["Se", 0.3465, 0.8465, 0.0025], ["Se", 0.3442, 0.8437, 0.1223], ["Mo", 0.8447, 0.5125, 0.0633], ["Se", 0.5124, 0.1799, 0.0038], ["Se", 0.5111, 0.178, 0.1234], ["Mo", 0.0112, 0.8445, 0.0626], ["Se", 0.6774, 0.5109, 0.0036], ["Se", 0.678, 0.5119, 0.1235], ["Mo", 0.0123, 0.3453, 0.0623], ["Se", 0.6784, 0.0128, 0.0028], ["Se", 0.6786, 0.0116, 0.1227], ["O", 0.1048, 0.9113, 0.5802], ["B", 0.2852, 0.7251, 0.3367], ["O", 0.3104, 0.1125, 0.591], ["B", 0.9116, 0.0716, 0.821], ["B", 0.1606, 0.6378, 0.4147], ["O", 0.9126, 0.9553, 0.8179], ["O", 0.8517, 0.1199, 0.6612], ["O", 0.6612, 0.5284, 0.7771], ["B", 0.8457, 0.0983, 0.3827], ["B", 0.6631, 0.8739, 0.4183], ["O", 0.9747, 0.2102, 0.4813], ["O", 0.6824, 0.1749, 0.75], ["O", 0.6661, 0.5559, 0.8792], ["O", 0.6353, 0.9854, 0.3225], ["O", 0.5296, 0.9026, 0.6698], ["O", 0.4889, 0.0733, 0.31], ["O", 0.7671, 0.2033, 0.4679], ["O", 0.4164, 0.7954, 0.3204], ["B", 0.8355, 0.5699, 0.5995], ["B", 0.9338, 0.4143, 0.5883], ["O", 0.8851, 0.1131, 0.864], ["O", 0.219, 0.6872, 0.4597], ["O", 0.782, 0.4098, 0.3102], ["O", 0.6156, 0.9949, 0.8057], ["B", 0.8212, 0.5038, 0.34], ["O", 0.0589, 0.4895, 0.5706], ["B", 0.5149, 0.7653, 0.4831], ["O", 0.2589, 0.0156, 0.514], ["O", 0.4068, 0.8714, 0.7616], ["B", 0.4666, 0.2899, 0.8319], ["O", 0.9198, 0.6999, 0.5945], ["O", 0.0773, 0.3674, 0.8044], ["B", 0.7359, 0.6929, 0.8723], ["O", 0.5038, 0.8227, 0.891], ["O", 0.6028, 0.383, 0.4625], ["B", 0.9457, 0.8615, 0.8293], ["B", 0.1086, 0.9035, 0.7645], ["B", 0.0128, 0.9963, 0.6988], ["O", 0.2419, 0.5669, 0.8419], ["O", 0.3668, 0.1597, 0.8347], ["O", 0.5652, 0.2834, 0.2705], ["B", 0.848, 0.2097, 0.8656], ["O", 0.9425, 0.1051, 0.3522], ["O", 0.4404, 0.3724, 0.8034], ["O", 0.7782, 0.0608, 0.5269], ["O", 0.1263, 0.3659, 0.2056], ["O", 0.4271, 0.0314, 0.6379], ["O", 0.7673, 0.2178, 0.8301], ["B", 0.8916, 0.4893, 0.2259], ["O", 0.3404, 0.1582, 0.2951], ["B", 0.3583, 0.0487, 0.8569], ["B", 0.5439, 0.4178, 0.4971], ["O", 0.3142, 0.7874, 0.6594], ["B", 0.6883, 0.1285, 0.7953], ["B", 0.4655, 0.1725, 0.2917], ["B", 0.8378, 0.2238, 0.644], ["O", 0.6219, 0.4862, 0.5381], ["O", 0.8819, 0.5634, 0.7699], ["O", 0.5689, 0.8158, 0.3822], ["B", 0.2028, 0.843, 0.2862], ["B", 0.2899, 0.3549, 0.5084], ["O", 0.2544, 0.6565, 0.3792], ["O", 0.416, 0.6685, 0.7019], ["O", 0.1895, 0.7317, 0.3095], ["O", 0.9666, 0.2985, 0.2709], ["B", 0.2388, 0.9743, 0.4669], ["B", 0.7931, 0.2553, 0.7225], ["O", 0.4627, 0.6536, 0.5118], ["O", 0.2846, 0.6551, 0.5542], ["O", 0.8327, 0.5541, 0.4522], ["O", 0.7425, 0.3438, 0.4117], ["O", 0.4541, 0.8407, 0.4749], ["O", 0.0082, 0.7672, 0.4279], ["O", 0.6743, 0.7668, 0.8796], ["B", 0.2187, 0.0624, 0.3127], ["B", 0.3226, 0.9103, 0.7822], ["O", 0.2348, 0.8623, 0.2383], ["O", 0.867, 0.7516, 0.8573], ["B", 0.2376, 0.1922, 0.6777], ["B", 0.4228, 0.9197, 0.6535], ["O", 0.822, 0.4869, 0.8526], ["O", 0.4131, 0.3789, 0.4937], ["O", 0.8962, 0.9423, 0.673], ["O", 0.3702, 0.0457, 0.9056], ["B", 0.0462, 0.8931, 0.4143], ["O", 0.0106, 0.4902, 0.2219], ["B", 0.6639, 0.5075, 0.6691], ["O", 0.3385, 0.941, 0.8301], ["B", 0.5386, 0.8644, 0.3421], ["B", 0.7804, 0.2515, 0.4215], ["B", 0.9761, 0.2796, 0.7751], ["B", 0.3458, 0.0869, 0.6354], ["B", 0.1157, 0.4931, 0.8225], ["O", 0.4435, 0.5952, 0.8782], ["O", 0.108, 0.131, 0.6919], ["O", 0.4604, 0.4421, 0.6016], ["O", 0.8604, 0.6054, 0.3669], ["O", 0.4707, 0.5533, 0.7574], ["B", 0.1545, 0.6211, 0.5626], ["B", 0.5244, 0.8855, 0.7793], ["O", 0.1559, 0.9972, 0.4378], ["B", 0.6928, 0.4617, 0.8602], ["B", 0.4191, 0.7746, 0.6795], ["O", 0.7696, 0.3723, 0.2257], ["B", 0.0525, 0.7765, 0.5784], ["O", 0.0596, 0.8681, 0.8106], ["O", 0.2636, 0.4486, 0.5283], ["B", 0.9376, 0.6278, 0.4166], ["O", 0.2369, 0.3956, 0.8908], ["B", 0.9112, 0.5319, 0.8149], ["O", 0.8933, 0.2841, 0.6008], ["O", 0.8421, 0.4586, 0.594], ["O", 0.7131, 0.1905, 0.2799], ["O", 0.8987, 0.6125, 0.2284], ["O", 0.9313, 0.1438, 0.7789], ["B", 0.8524, 0.0089, 0.6435], ["O", 0.2982, 0.3245, 0.6628], ["O", 0.6961, 0.5366, 0.6182], ["B", 0.8387, 0.155, 0.4911], ["B", 0.768, 0.5483, 0.7498], ["O", 0.0275, 0.5753, 0.4076], ["O", 0.031, 0.9144, 0.7293], ["O", 0.8953, 0.3021, 0.9014], ["B", 0.3075, 0.5199, 0.8702], ["B", 0.4811, 0.6712, 0.7439], ["B", 0.5849, 0.4866, 0.5832], ["B", 0.73, 0.4301, 0.4441], ["O", 0.8059, 0.9613, 0.5982], ["B", 0.0189, 0.043, 0.3557], ["B", 0.8571, 0.0352, 0.5571], ["O", 0.5521, 0.7838, 0.772], ["O", 0.0361, 0.5497, 0.8216], ["B", 0.427, 0.3995, 0.6489], ["O", 0.5325, 0.4332, 0.6809], ["B", 0.5245, 0.4859, 0.7789], ["O", 0.2283, 0.9122, 0.7528], ["O", 0.7677, 0.555, 0.6994], ["B", 0.0427, 0.3894, 0.2279], ["O", 0.175, 0.9278, 0.3125], ["B", 0.2236, 0.012, 0.5601], ["B", 0.6124, 0.0828, 0.3036], ["B", 0.7004, 0.3106, 0.269], ["O", 0.9918, 0.0865, 0.5472], ["O", 0.1287, 0.725, 0.5628], ["B", 0.3361, 0.5851, 0.5313], ["O", 0.3137, 0.9219, 0.449], ["B", 0.3291, 0.8153, 0.4624], ["O", 0.9781, 0.9287, 0.3819], ["O", 0.5881, 0.3325, 0.8541], ["O", 0.7792, 0.9931, 0.4143], ["O", 0.827, 0.2072, 0.3842], ["O", 0.1849, 0.2284, 0.5025], ["B", 0.051, 0.1771, 0.5102], ["O", 0.7782, 0.274, 0.6742], ["O", 0.6357, 0.8051, 0.4612], ["O", 0.3116, 0.127, 0.6767], ["B", 0.5391, 0.727, 0.8827], ["O", 0.9213, 0.3237, 0.741], ["O", 0.1357, 0.1066, 0.3296], ["H", 0.0003, 0.2392, 0.28], ["H", 0.2352, 0.9406, 0.2255], ["H", 0.8634, 0.2496, 0.2756], ["H", 0.8094, 0.6004, 0.2297], ["H", 0.2927, 0.3755, 0.9112], ["H", 0.8667, 0.3676, 0.8966], ["H", 0.3643, 0.9625, 0.9161], ["H", 0.5815, 0.9117, 0.889]]}, "structure_after_r2scan": {"lattice_angstrom": [[11.46, 0.0, 0.0], [-5.73, 9.924, 0.0], [0.0, 0.0, 27.637]], "sites_fractional": [["Mo", 0.2015, 0.7076, 0.0633], ["Se", 0.8686, 0.3776, 0.0049], ["Se", 0.8697, 0.3734, 0.1236], ["Mo", 0.369, 0.0423, 0.0635], ["Se", 0.0341, 0.7076, 0.0037], ["Se", 0.0368, 0.709, 0.1243], ["Mo", 0.2005, 0.2074, 0.0641], ["Se", 0.8686, 0.8738, 0.0035], ["Se", 0.8688, 0.8759, 0.1238], ["Mo", 0.3675, 0.5415, 0.0639], ["Se", 0.0359, 0.2083, 0.0031], ["Se", 0.0333, 0.2071, 0.1237], ["Mo", 0.536, 0.8752, 0.0631], ["Se", 0.2021, 0.5416, 0.0031], ["Se", 0.2011, 0.5418, 0.1242], ["Mo", 0.5351, 0.3747, 0.0644], ["Se", 0.2011, 0.0413, 0.0039], ["Se", 0.202, 0.0411, 0.1242], ["Mo", 0.7019, 0.708, 0.0641], ["Se", 0.3683, 0.3743, 0.0043], ["Se", 0.3668, 0.3746, 0.1245], ["Mo", 0.8687, 0.0417, 0.0629], ["Se", 0.5354, 0.7069, 0.0041], ["Se", 0.5347, 0.7087, 0.1239], ["Mo", 0.7014, 0.2079, 0.0637], ["Se", 0.3683, 0.8749, 0.0035], ["Se", 0.3695, 0.8747, 0.1231], ["Mo", 0.8688, 0.5427, 0.0648], ["Se", 0.5359, 0.2097, 0.0037], ["Se", 0.5353, 0.2078, 0.1241], ["Mo", 0.0352, 0.8744, 0.0639], ["Se", 0.7022, 0.5413, 0.0044], ["Se", 0.7011, 0.5416, 0.1247], ["Mo", 0.0366, 0.375, 0.0635], ["Se", 0.7019, 0.0422, 0.0028], ["Se", 0.7022, 0.0413, 0.1234], ["O", 0.0689, 0.8834, 0.5486], ["B", 0.2789, 0.7365, 0.338], ["O", 0.252, 0.0691, 0.5862], ["B", 0.8994, 0.0492, 0.8215], ["B", 0.1564, 0.6415, 0.4158], ["O", 0.8951, 0.9303, 0.8164], ["O", 0.8532, 0.111, 0.6635], ["O", 0.6668, 0.5225, 0.7759], ["B", 0.8442, 0.1022, 0.383], ["B", 0.6595, 0.8807, 0.4191], ["O", 0.9759, 0.2161, 0.4857], ["O", 0.6788, 0.1693, 0.7531], ["O", 0.6629, 0.5352, 0.879], ["O", 0.6216, 0.0133, 0.3334], ["O", 0.505, 0.8856, 0.6635], ["O", 0.4674, 0.0848, 0.3089], ["O", 0.7702, 0.2111, 0.4702], ["O", 0.4105, 0.8148, 0.3231], ["B", 0.8282, 0.5566, 0.5964], ["B", 0.9377, 0.4093, 0.5913], ["O", 0.8751, 0.0896, 0.8647], ["O", 0.2157, 0.6868, 0.4617], ["O", 0.7089, 0.4315, 0.3106], ["O", 0.6068, 0.9861, 0.8072], ["B", 0.7939, 0.5244, 0.3365], ["O", 0.0598, 0.4865, 0.5715], ["B", 0.5143, 0.768, 0.4846], ["O", 0.2702, 0.026, 0.5041], ["O", 0.4003, 0.8582, 0.7624], ["B", 0.4689, 0.2742, 0.8264], ["O", 0.9002, 0.6812, 0.5807], ["O", 0.0689, 0.3479, 0.8083], ["B", 0.7323, 0.6729, 0.8749], ["O", 0.5034, 0.8062, 0.8925], ["O", 0.602, 0.3916, 0.4598], ["B", 0.9356, 0.8432, 0.83], ["B", 0.0985, 0.8844, 0.7652], ["B", 0.0071, 0.9772, 0.699], ["O", 0.2419, 0.5502, 0.8415], ["O", 0.3713, 0.1428, 0.8267], ["O", 0.5431, 0.2736, 0.2563], ["B", 0.8417, 0.1887, 0.869], ["O", 0.9311, 0.1023, 0.3493], ["O", 0.4442, 0.3585, 0.7981], ["O", 0.7746, 0.0608, 0.5278], ["O", 0.1252, 0.3614, 0.2134], ["O", 0.3768, 0.9783, 0.6223], ["O", 0.7656, 0.2043, 0.8332], ["B", 0.9024, 0.5012, 0.2343], ["O", 0.3129, 0.1457, 0.2773], ["B", 0.3531, 0.0354, 0.8548], ["B", 0.5412, 0.415, 0.4966], ["O", 0.2893, 0.7547, 0.6613], ["B", 0.6831, 0.1198, 0.7984], ["B", 0.4418, 0.1697, 0.2802], ["B", 0.8414, 0.217, 0.6473], ["O", 0.6178, 0.4726, 0.5393], ["O", 0.8884, 0.5582, 0.7698], ["O", 0.5624, 0.8266, 0.3841], ["B", 0.1898, 0.8331, 0.2795], ["B", 0.289, 0.3545, 0.5108], ["O", 0.2518, 0.6669, 0.3806], ["O", 0.4157, 0.662, 0.7037], ["O", 0.1798, 0.7367, 0.3117], ["O", 0.9665, 0.3065, 0.2795], ["B", 0.249, 0.9807, 0.4567], ["B", 0.7901, 0.2451, 0.7254], ["O", 0.4642, 0.6565, 0.5138], ["O", 0.2862, 0.6559, 0.5576], ["O", 0.8271, 0.5684, 0.4478], ["O", 0.7494, 0.3521, 0.4131], ["O", 0.4504, 0.8409, 0.4777], ["O", 0.015, 0.778, 0.4245], ["O", 0.6731, 0.7472, 0.8848], ["B", 0.1922, 0.0515, 0.2962], ["B", 0.3118, 0.8916, 0.7832], ["O", 0.2395, 0.8409, 0.2345], ["O", 0.8624, 0.7329, 0.858], ["B", 0.2344, 0.1706, 0.6771], ["B", 0.3888, 0.8841, 0.6464], ["O", 0.8212, 0.4707, 0.8508], ["O", 0.4102, 0.3762, 0.4951], ["O", 0.8929, 0.9286, 0.6715], ["O", 0.3645, 0.0472, 0.9032], ["B", 0.0528, 0.9016, 0.4076], ["O", 0.017, 0.4956, 0.2283], ["B", 0.6671, 0.496, 0.6697], ["O", 0.3238, 0.9189, 0.8313], ["B", 0.5295, 0.8837, 0.3467], ["B", 0.7876, 0.2609, 0.4236], ["B", 0.9703, 0.2624, 0.778], ["B", 0.3084, 0.0471, 0.6257], ["B", 0.1141, 0.4777, 0.824], ["O", 0.4434, 0.5796, 0.8773], ["O", 0.1066, 0.1105, 0.6932], ["O", 0.4556, 0.4177, 0.6039], ["O", 0.87, 0.6219, 0.3632], ["O", 0.4783, 0.5492, 0.7572], ["B", 0.1553, 0.6198, 0.566], ["B", 0.518, 0.8752, 0.7816], ["O", 0.1708, 0.0076, 0.4269], ["B", 0.692, 0.4444, 0.8587], ["B", 0.4045, 0.7587, 0.6803], ["O", 0.7768, 0.3891, 0.2327], ["B", 0.0335, 0.7601, 0.5651], ["O", 0.0537, 0.8573, 0.8117], ["O", 0.2656, 0.4508, 0.5303], ["B", 0.9379, 0.6378, 0.4133], ["O", 0.2358, 0.3805, 0.8915], ["B", 0.9138, 0.5212, 0.8149], ["O", 0.9027, 0.2815, 0.6052], ["O", 0.843, 0.4492, 0.5987], ["O", 0.7018, 0.2194, 0.2925], ["O", 0.9179, 0.6277, 0.2409], ["O", 0.9237, 0.1262, 0.7802], ["B", 0.8498, 0.9996, 0.6441], ["O", 0.3011, 0.3069, 0.6681], ["O", 0.6931, 0.5236, 0.6185], ["B", 0.8386, 0.1592, 0.4931], ["B", 0.7745, 0.5425, 0.7495], ["O", 0.0231, 0.5786, 0.4092], ["O", 0.019, 0.8915, 0.7295], ["O", 0.8888, 0.2743, 0.9065], ["B", 0.3072, 0.5037, 0.8707], ["B", 0.4822, 0.6648, 0.7454], ["B", 0.5797, 0.4697, 0.5844], ["B", 0.7307, 0.4399, 0.4419], ["O", 0.7967, 0.9557, 0.599], ["B", 0.0084, 0.0406, 0.3479], ["B", 0.8509, 0.0337, 0.5589], ["O", 0.5494, 0.7762, 0.7741], ["O", 0.0384, 0.5382, 0.8215], ["B", 0.4279, 0.3806, 0.6521], ["O", 0.5369, 0.4204, 0.6828], ["B", 0.5297, 0.4775, 0.777], ["O", 0.2173, 0.8914, 0.7531], ["O", 0.7737, 0.547, 0.6987], ["B", 0.0461, 0.3929, 0.2337], ["O", 0.1446, 0.9167, 0.2964], ["B", 0.1981, 0.9931, 0.5448], ["B", 0.5964, 0.1061, 0.3107], ["B", 0.6804, 0.3232, 0.2691], ["O", 0.9875, 0.0899, 0.5518], ["O", 0.1277, 0.7222, 0.5696], ["B", 0.338, 0.5874, 0.5335], ["O", 0.3158, 0.9174, 0.4416], ["B", 0.328, 0.8138, 0.4612], ["O", 0.9787, 0.9337, 0.3772], ["O", 0.5885, 0.3165, 0.8495], ["O", 0.7774, 0.9984, 0.4155], ["O", 0.8386, 0.2179, 0.3877], ["O", 0.1828, 0.2275, 0.5076], ["B", 0.0492, 0.1799, 0.5148], ["O", 0.7766, 0.2627, 0.6768], ["O", 0.6335, 0.809, 0.4617], ["O", 0.3028, 0.1016, 0.6689], ["B", 0.5382, 0.71, 0.8856], ["O", 0.9184, 0.3091, 0.7435], ["O", 0.1115, 0.0968, 0.3156], ["H", 0.995, 0.2432, 0.289], ["H", 0.2369, 0.9079, 0.2142], ["H", 0.8676, 0.2642, 0.2849], ["H", 0.8323, 0.624, 0.2391], ["H", 0.2879, 0.3619, 0.9146], ["H", 0.8603, 0.3405, 0.9063], ["H", 0.3539, 0.9677, 0.9193], ["H", 0.582, 0.8919, 0.8998]]}, "definitions": "The barrier for holes is the channel's valence edge less the insulator's, and that for electrons is the insulator's conduction edge less the channel's. By our own rule, the glass's valence edge passes over one filled level for every 20 anions, which in oxides usually puts it 0.2 to 0.7 eV under the highest, and with nitrogen can put it further. Its conduction edge passes over up to as many empty levels that are spread over fewer than ten atoms.", "run_times": ["r²SCAN and HSE06 on the channel in our DFT code, 2 runs (3 to 12 atoms): 10 to 58 s each on 16 vCPUs (AMD EPYC).", "melt, quench and vibrations of the glass with PET-MAD, 6 runs (130 atoms): 1,594 to 1,760 s each on 4 vCPUs (Intel Xeon).", "r²SCAN relaxation of the glass in our DFT code, 6 runs (130 atoms): 505 to 1,236 s each on 16 vCPUs (AMD EPYC, Intel Xeon).", "levels of the glass in our DFT code, once with HSE06 and twice with dielectric-dependent PBE0, 6 runs (130 atoms): 222 to 370 s each on 16 vCPUs (AMD EPYC, Intel Xeon).", "melt and quench of the film with PET-MAD, 16 runs (167 atoms): 1,559 to 3,298 s each on 4 vCPUs (AMD EPYC, Intel Xeon).", "relaxation of the sheet on the film with PET-MAD and D3, 16 runs (203 atoms): 794 to 1,612 s each on 4 vCPUs (AMD EPYC).", "r²SCAN+rVV10 relaxation of the stack in our DFT code, 16 runs (203 atoms): 76 to 154 s each on 16 vCPUs (AMD EPYC, Intel Xeon)."]}